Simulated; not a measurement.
{"formula": "RhPO4", "space_group": "Imma", "property": "refractive index and optical absorption", "method": {"name": "r²SCAN by independent particles, moved to HSE06's gap, without excitons, local fields, phonons or spin–orbit coupling", "program": "dft"}, "notes": ["If this gap lies between the filled and the empty d levels of Rh, excitations within that shell can absorb light far below it.", "The onsets share the error of HSE06's gap. In our tests on 13 compounds of Ru, Rh or Os without moments, to which it gave under 2.3 eV, HSE06's gap was always wider than the measured one, by 0.35 eV on average.", "Coordinates of k are in the reciprocal axes of the conventional cell.", "The remaining notes are on the crystal's structure and ground state.", "In our tests on compounds of Rh, Ir, Pd, Pt or Au with oxygen or a halogen, the gap in r²SCAN was typically 30 to 50% narrower than HSE06's, which may itself be too wide."], "caution": "Some of these results are doubtful; see the notes after them.", "values": {"refractive_index_at_long_wavelengths": 2.01, "electronic_permittivity": 4.04, "refractive_index_at_589_nm": 2.09, "refractive_index_at_589_nm_by_polarisation": {"along a": 2.06, "along b": 2.11, "along c": 2.09}, "birefringence_at_long_wavelengths": 0.068, "birefringence_at_589_nm": 0.059, "abbe_number": 16, "onset_of_direct_absorption_at_1_per_μm_eV": 3.25, "onset_above_band_gap_eV": 0.11, "onset_of_direct_absorption_at_10_per_μm_eV": 3.8, "direct_absorption_at_589_nm_per_μm": 0, "efficiency_of_an_ideal_solar_cell_0.5_μm_thick_by_direct_absorption_percent": 2.5}, "structure": {"cell": {"a": 10.419, "b": 13.165, "c": 6.413}, "sites": [["Rh", "4a", 0, 0, 0], ["Rh", "8g", 0.25, 0.1314, 0.25], ["P", "4e", 0, 0.25, 0.0808], ["P", "8g", 0.25, 0.5758, 0.25], ["O", "8h", 0, 0.1535, 0.9522], ["O", "8i", 0.1223, 0.25, 0.2267], ["O", "16j", 0.1373, 0.0069, 0.2223], ["O", "16j", 0.2243, 0.1386, 0.5604]], "relaxed_in": "r²SCAN", "starting_structure": "a calculated one from the Materials Project"}, "ground_state": {"method": "r²SCAN", "program": "dft", "energy_above_hull_meV_per_atom": 0, "magnetic_order": "none"}, "notes_on_the_results": {"notes": ["The shift to HSE06's gap, of 1.64 eV, is probably set by d or f levels. It would then be false for the other transitions, and this spectrum far from the real one.", "Every transition is moved up by 1.64 eV, which makes the least direct gap 3.17 eV, as in HSE06. The band gap in HSE06 is 3.14 eV, and without phonons nothing is absorbed between the two.", "The transition across r²SCAN's least direct gap, at a point near k = (0.22, 0, 0), is weak: its Kane energy 2|p|²/m is 0.03 eV, as a mean over polarisations (0.00 along a, 0.00 along b and 0.08 along c). The first transition at that point whose mean Kane energy is 1 eV or more lies 2.40 eV higher.", "Some polarisation reaches 1 per μm at 3.19 eV, and at 3.50 eV all of them do, a spread of 0.31 eV. By axis, it is first reached at 3.26 eV along a, 3.50 eV along b and 3.19 eV along c.", "Up to 10 eV, the mean ε₂, smoothed, has peaks of 3.2 at 4.6 eV, 3.8 at 6.8 eV and 2.9 at 8.9 eV.", "Sunlight (AM1.5G) offers 1.2 mA/cm² above the band gap of 3.14 eV, of which a film 500 nm thick on a mirror, with no reflection at its front, absorbs 1.0. With only the radiative loss of a perfect absorber with that gap, a film's efficiency would be 2.5%. That is as uncertain as the absorption near the edge.", "The shift exceeds the gap that it corrects, so the strength of the absorption near the edge is uncertain."], "on_the_method": {"known_error": "In our test on pyrite, in which so large a shift was set by d levels, this method put the edge of absorption over 1 eV too high."}}, "run_times": {"this_property": ["HSE06 single point with band energies (36 atoms, 32 k-points, bands at 3 k-points): 56 s on 16 vCPUs (AMD EPYC).", "r²SCAN single point with independent-particle optics, 2 runs (36 atoms, 45 k-points): 46 s (1 k-point for the optics, 80 empty bands) and 15 min (129 empty bands) on 4 vCPUs (AMD EPYC).", "Together these used 77 vCPU-minutes."]}}